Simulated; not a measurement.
{"step": "CH3CCH3* → CH3CCH2* + H*", "face": "Ni₂Al₃(10-11)", "about": "Part of a network of reactions for the thermal atomic layer deposition of Ni2Al3 on itself. The slab was cut from the crystal at rev-vdW-DF2's lattice (a = 4.023, c = 4.895 Å), and is 8.5 Å thick, with its lowest 56% of atoms held and Al outermost. In rev-vdW-DF2 it had the lowest surface energy of 27 endings of 9 low-index faces that aren't polar, each in its smallest cell, at chemical potentials midway between those of the film's equilibria with its two neighbouring solids. In rev-vdW-DF2's tests of this slab with Cl, CO and an adatom, a finer k-mesh than the energies' moved an energy of adsorption by up to 0.01 eV (0.9%), a wider cell (where the site was the same) by 0.01 eV (0.9%), and more held layers by 0.04 eV (2.9%), where the percentages are of those energies' mean size.", "method": "Plane-wave PAW DFT in our DFT code. rev-vdW-DF2 made the structures and vibrations, from starts that learned potentials proposed, and r²SCAN+rVV10, optB88-vdW and RPBE are single points on those structures. optB88-vdW is close kin to rev-vdW-DF2, so their agreement shows little, and RPBE has no dispersion, so it binds large fragments too weakly. A star marks what is adsorbed. Each fragment is alone in its cell on a clean face, where a film that grows is crowded and rough. Energies are electronic, with no zero-point energy unless they say so. The slab is Al60Ni30, with its lowest 50 atoms held, in a cell of 1.21 nm² by 25 Å, with a dipole correction. Its k-mesh is 2×2 shifted for structures and 3×3 for energies, which are extrapolated from a Gaussian smearing of 0.2 eV. Each energy had a search for lower electronic states. rev-vdW-DF2's also tested for a magnet, and the other methods have spin only where it found one. Wavenumbers are with the slab held still, so by the reduced mass the stretch of a bond to one of its atoms is too low, by up to about half where that atom is much the lighter. Reactants and products are each at their lowest found, and apart, from runs that aren't among those timed here. Atoms count as bonded within 1.22 times the sum of their covalent radii plus 0.1 Å, and hollows of different stacking aren't told apart.", "search": "The learned potential PET-MAD began 18 scans and 40 guesses with the bonds half made, and refined the lowest, which it also tried at 24 other places. Another learned potential climbed from 32 copies of the lowest tops. DFT tried 3 of the lowest paths, and a lower one may exist. Moves between sites and conformers are taken to be faster than the step. One calculator jumped between all these structures, which is the likely cause of any warning on its trajectory's energy.", "known_errors": ["Against 15 barriers of small molecules on Ru, Rh, Ir and NiAl, derived from measurements (three are those of functionals that match molecular beams, one of them RPBE), the mean absolute error was 0.41 eV (46% of the mean size) in rev-vdW-DF2, 0.50 (55%) in r²SCAN+rVV10, 0.35 (39%) in optB88-vdW and 0.16 (18%) in RPBE. On average rev-vdW-DF2 put the 7 from the gas 0.56 eV (77%) too low, the 5 splittings on the surface 0.29 eV (31%) too low and the 3 recombinations 0.28 eV (22%) too high. In rev-vdW-DF2, 29 differences between them of over 0.2 eV (0.87 on average) were 58% off, and 86% had the right sign. So rev-vdW-DF2 missed our pass mark (0.2 eV and 25%, with differences under 50% off and 85% right in sign). RPBE met it. Trends between faces are barely tested. No measured case had a halogen, a precursor or a large ligand, or was on Mo or a silicide.", "A random 162 steps were searched again on PET-MAD alone, about three times as hard and from another seed. In rev-vdW-DF2 its top was over 0.1 eV lower (about 14% of a typical barrier) in 24, and that much higher in 11. Only 10 of the lower ones were converged saddles that lead to the products, and those were at most 0.5 eV lower.", "As a test of the program alone, VASP made r²SCAN+rVV10 single points on the same structures for 1099 steps of smaller fragments without spin. Its barriers differed from our DFT code's by a mean 0.004 eV (0.6% of their mean size), and by at most 0.03."], "outcome": "The top is a saddle that was converged on DFT's forces, with a negative curvature along its mode. DFT relaxations from its two sides gave the structures before and after it. Those could stop at 0.05 eV/Å, so either may be a shelf and no true minimum.", "top_above_the_reactants_eV": {"rev-vdW-DF2": 1.07, "r²SCAN+rVV10": 1.1, "optB88-vdW": 1.06, "RPBE": 1.17, "range": "0.11 eV, 10% of their mean size (0.04 eV without RPBE)"}, "reaction_energy_eV": {"rev-vdW-DF2": 0.09, "r²SCAN+rVV10": -0.04, "optB88-vdW": 0.06, "RPBE": 0.32, "range": "0.36 eV, 282% of their mean size (0.13 eV without RPBE)", "signs": "differ"}, "rates": {"about": "By transition-state theory, at kT/h over the highest in free energy of the top and the two sides, with no tunnelling, diffusion or count of equivalent paths. Where two fragments meet, a constant is per site, and is to be multiplied by both coverages. The adsorbate's atoms vibrate harmonically on a rigid slab, with imaginary modes and those under 50 cm⁻¹ raised to that, which understates the entropy of what is loosely bound.", "°C": [200, 300, 400], "forward": {"rev-vdW-DF2_zero_point_change_to_the_top_eV": -0.16, "rev-vdW-DF2_prefactor_over_the_top_at_300_°C_per_s": "8.1e+12", "log10_rate_constant_per_s": {"rev-vdW-DF2": [3.1, 4.9, 6.1], "r²SCAN+rVV10": [2.8, 4.6, 5.9], "optB88-vdW": [3.2, 5.0, 6.2], "RPBE": [2.1, 4.0, 5.4], "range": [1.1, 1.0, 0.8], "range_without_RPBE": [0.4, 0.4, 0.3]}}, "backward": {"rev-vdW-DF2_zero_point_change_to_the_top_eV": 0.02, "rev-vdW-DF2_prefactor_over_the_top_at_300_°C_per_s": "1.3e+13", "log10_rate_constant_per_s": {"rev-vdW-DF2": [2.4, 4.3, 5.7], "r²SCAN+rVV10": [0.7, 2.9, 4.4], "optB88-vdW": [2.2, 4.1, 5.5], "RPBE": [3.8, 5.4, 6.6], "range": [3.1, 2.5, 2.2], "range_without_RPBE": [1.7, 1.4, 1.3]}}}, "in_rev-vdW-DF2": {"apart": {"CH3CCH3*": "C to 2 Al", "CH3CCH2*": "C to 2 Al (×2)", "H*": "H to 1 Al"}, "along_the_path": {"before": {"eV_against_the_top_on_the_structures_mesh": -1.06, "parting_C1–H2_Å": 1.11, "bonded": "C to 2 Al"}, "top": {"eV_against_the_top_on_the_structures_mesh": 0.0, "parting_C1–H2_Å": 1.75, "bonded": "H to 1 Al; C to 2 Al"}, "after": {"eV_against_the_top_on_the_structures_mesh": -0.66, "parting_C1–H2_Å": 3.23, "bonded": "H to 1 Al; C to 1 Al"}}, "at_the_top": {"bonds_to_the_slab_Å": {"H2–Al(s)": [1.71], "C5–Al(s)": [2.07, 2.22]}, "own_bonds_Å": {"C1–H3": 1.09, "C1–H4": 1.1, "C1–C5": 1.41, "C5–C6": 1.53, "C6–H7": 1.1, "C6–H8": 1.1, "C6–H9": 1.1}, "bader_charge_e": -1.54, "bader_charges_e": {"C1": -0.05, "H2": -0.54, "H3": 0.0, "H4": 0.04, "C5": -0.96, "C6": 0.02, "H7": -0.04, "H8": -0.01, "H9": -0.0}, "work_function_eV": {"clean": 3.87, "with_it": 3.76}, "largest_move_of_a_slab_atom_Å": 0.39, "wavenumbers_cm-1": "733i 115 119 178 201 258 280 364 462 609 810 884 969 994 1056 1120 1225 1345 1394 1414 1433 1456 2885 2935 2952 2954 3024", "structure_Å": "C1 0.00 0.00 2.48; H2 1.30 -0.93 1.76; H3 0.65 0.84 2.23; H4 0.21 -0.43 3.47; C5 -1.27 -0.15 1.90; C6 -2.32 -0.76 2.84; H7 -3.22 -1.10 2.30; H8 -1.93 -1.63 3.39; H9 -2.65 -0.02 3.58; Al(s) 1.80 -0.79 0.13; Al(s) -1.05 -1.54 0.18; Al(s) -1.68 1.07 0.28"}}, "run_times": ["a search for a fragment's poses with the learned potential PET-MAD (99 atoms): 583 s on 16 vCPUs (AMD EPYC).", "a search for a step's saddles with the learned potential PET-MAD (99 atoms): 1,692 s on 16 vCPUs (Intel Xeon).", "rev-vdW-DF2 search for a saddle and its ends in our DFT code, with the learned potential PET-MAD choosing the steps (99 atoms): 788 s on 16 vCPUs (AMD EPYC).", "rev-vdW-DF2 relaxation of a slab in our DFT code (90 atoms): 31 s on 16 vCPUs (AMD EPYC).", "rev-vdW-DF2 single point on a slab in our DFT code, with a search for lower electronic states, 3 runs (90 to 99 atoms): 43 to 650 s each on 16 vCPUs (AMD EPYC, Intel Xeon).", "r²SCAN+rVV10 single point on a slab in our DFT code, with a search for lower electronic states, 2 runs (90 to 99 atoms): 135 to 158 s each on 16 vCPUs (AMD EPYC).", "optB88-vdW single point on a slab in our DFT code, with a search for lower electronic states, 2 runs (90 to 99 atoms): 32 to 73 s each on 16 vCPUs (AMD EPYC, Intel Xeon).", "RPBE single point on a slab in our DFT code, with a search for lower electronic states, 2 runs (90 to 99 atoms): 42 to 64 s each on 16 vCPUs (AMD EPYC, Intel Xeon).", "searches for saddles and their ends with a learned potential, and not DFT (99 atoms): 34 s on one shared H100.", "rev-vdW-DF2 force constants of an adsorbate by finite differences in our DFT code, 2 runs (99 atoms): 278 to 647 s each on 16 vCPUs (AMD EPYC, Intel Xeon)."]}